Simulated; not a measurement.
{"formula": "Cs2FeTe3", "space_group": "Cmcm", "property": "relaxed structure and formation energy", "method": {"name": "r²SCAN+rVV10", "program": "dft"}, "notes": ["A learned potential took the relaxation's first steps, and DFT finished it. No distortion of lower symmetry was looked for, except any that an order of spins or orbitals brings, so the crystal may be unstable against one.", "The values with spin–orbit coupling rest on a further run, with no atom moved and the spins started along c. All the others leave it out.", "The hull is built from a list of measured and predicted phases of these elements, in the same method. Most of those were relaxed by a learned potential and then loosely by DFT, which in a few left the potential's cell as it was.", "In our tests the cohesive energies of 22 transition metals missed by 0.4 eV per atom on average, and a compound carries its elements' errors in proportion.", "The states at the Fermi level are averaged over about 0.1 eV.", "A label such as Te1 counts that element's sites, in the structure's order.", "The formation energy is relative to bcc Cs, ferromagnetic bcc Fe and trigonal Te.", "Our list of phases has no other structure of this formula, so none was compared.", "r²SCAN+rVV10 can give a metal moments that are too large, or that the real one lacks, and can choose the wrong order."], "structure": {"cell": {"a": 13.945, "b": 10.389, "c": 6.617}, "sites": [["Cs", "8g", 0.1471, 0.1657, 0.25], ["Fe", "4c", 0, 0.5976, 0.25], ["Te", "4c", 0, 0.8413, 0.25], ["Te", "8e", 0.3651, 0, 0]], "relaxed_in": "r²SCAN+rVV10", "before_relaxation": {"source": "a calculated one from the Alexandria database", "space_group": "Cmcm", "cell": {"a": 14.61, "b": 10.572, "c": 6.544}, "sites": [["Cs", "8g", 0.1456, 0.1631, 0.25], ["Fe", "4c", 0, 0.5932, 0.25], ["Te", "4c", 0, 0.8355, 0.25], ["Te", "8e", 0.3695, 0, 0]]}}, "values": {"formation_energy_eV_per_atom": -0.753, "energy_above_hull_meV_per_atom": 64, "cohesive_energy_eV_per_atom": 3.08, "band_gap_eV": 0.0, "states_at_fermi_level_per_eV_per_atom": 0.15, "unenhanced_sommerfeld_coefficient_mJ_per_K2_per_mol_of_atoms": 0.35, "density_g_per_cm3": 4.88, "volume_Å3_per_atom": 39.94, "magnetic_order": "antiferromagnetic", "kind_of_order_is_decided_in_this_method": true, "net_moment_μB_per_formula_unit": 0.0, "formation_energy_with_spin_orbit_eV_per_atom": -0.751, "band_gap_with_spin_orbit_eV": 0.0, "states_at_fermi_level_with_spin_orbit_per_eV_per_atom": 0.16, "dimensions_of_bonding": 3, "is_polar": false, "nearest_neighbours_Å": {"Fe–Te": 2.53, "Cs–Te": 3.85}, "neighbours": {"Cs": "7 Te at 3.85 to 3.95 Å", "Fe": "5 Te (1 at 2.53 and 4 at 2.70 Å) [FeTe₅ square pyramid]", "Te1": "1 Fe at 2.53 Å and 6 Cs (4 at 3.89 and 2 at 3.95 Å)", "Te2": "2 Fe at 2.70 Å (92° apart) and 4 Cs (2 at 3.85 and 2 at 3.86 Å)"}, "shortest_distances_of_other_pairs_Å": {"Fe–Fe": 3.88}, "lowest_mixture_of_other_formulas": [{"formula": "CsFeTe2", "space_group": "C2/m", "share_of_atoms": 0.667, "formation_energy_eV_per_atom": -0.674, "structure_is_from": "our own calculations"}, {"formula": "Cs2Te2", "space_group": "Pbam", "share_of_atoms": 0.333, "formation_energy_eV_per_atom": -1.103, "structure_is_from": "the Materials Project"}], "energy_above_that_mixture_meV_per_atom": 64}, "notes_on_the_results": {"notes": ["Through its 5 Te, Fe shares edges with 2 Fe. That count leaves out Cs.", "Its electrons could fill whole bands, but these overlap the next by at least 1.14 eV."], "on_the_method": {"known_error": "On compounds with a large volume per atom in our tests, it missed measured formation enthalpies by 0.06 eV per atom and volumes by 1.7% on average. Its competing phases and elements may have used any of our builds. Put on one zero, their energies agreed within 0.13 meV per atom in nine of ten, but about one magnetic run in fifty ended in another state."}}, "run_times": {"relaxation_and_ground_state": ["The learned potential PET-OMat, first guess at the structure, which DFT may not use (12 atoms): 10 s on 4 vCPUs (AMD EPYC).", "r²SCAN+rVV10 single point, 2 runs (12 atoms): 10 s (90 k-points, light settings) and 11 s (24 k-points, spin-polarised) on 4 vCPUs (AMD EPYC).", "r²SCAN+rVV10 single point, 9 runs (spin-polarised, light settings): from 6 s to 48 s (both of those: 12 atoms, 90 k-points) on 16 vCPUs, summing to 3.3 min.", "r²SCAN+rVV10 relaxation, 4 runs (spin-polarised): from 27 s (12 atoms, 192 k-points, 6 steps) to 3.4 min (24 atoms, 96 k-points, 5 steps) on 16 vCPUs, summing to 8.4 min.", "r²SCAN+rVV10 single point with band energies (24 atoms, 96 k-points, bands at 84 k-points, spin-polarised): 3.6 min on 16 vCPUs (Intel Xeon).", "r²SCAN+rVV10 single point with density of states (24 atoms, 45 k-points, 360-point k-mesh for the density of states, spin-polarised): 1.7 min on 16 vCPUs (Intel Xeon).", "r²SCAN+rVV10+SOC single point with density of states (24 atoms, 45 k-points, 360-point k-mesh for the density of states): 6.1 min on 16 vCPUs (Intel Xeon).", "Together these used 6.2 vCPU-hours."]}}